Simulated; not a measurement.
{"formula": "Tl2SeO4", "space_group": "Pnma", "property": "the elastic constants, and the bulk, shear and Young's moduli, in HSE06", "method": {"name": "small strains in HSE06, starting from the crystal as relaxed in HSE06", "program": "dft", "run_in": "HSE06", "as_run": ["The DFT code strained the relaxed crystal in HSE06. Its stresses are corrected for a coarse k-mesh by runs of r²SCAN."], "in_general": "The crystal is relaxed in HSE06, with D3 dispersion if its ground state is in HSE06+D3 or has layers, chains or molecules, and strained slightly along each independent direction, in its magnetic order. Each cell's atoms are relaxed on a coarse k-mesh, and r²SCAN's change of stress on a fine one corrects for that, except in magnetic, correlated or nearly gapless insulators. The moduli are Hill's means at 0 K. The DFT code relaxes the crystal and each strained cell's atoms, and gives the stresses. Our own scripts combine them and fit the constants."}, "notes": ["The DFT code strained the relaxed crystal in HSE06. Its stresses are corrected for a coarse k-mesh by runs of r²SCAN."], "caution": "Some of these results are doubtful; see the notes after them.", "structure": {"cell": {"a": 8.213, "b": 5.929, "c": 11.656}, "sites": [["Tl", "4c", 0.0149, 0.25, 0.2264], ["Tl", "4c", 0.3134, 0.25, 0.9249], ["Se", "4c", 0.3031, 0.25, 0.5708], ["O", "4c", 0.2813, 0.25, 0.4302], ["O", "4c", 0.4951, 0.25, 0.6085], ["O", "8d", 0.2156, 0.0203, 0.6204]], "relaxed_in": "HSE06", "starting_structure": "a measured one from the Crystallography Open Database"}, "values": {"bulk_modulus_in_HSE06_in_GPa": null, "shear_modulus_in_HSE06_in_GPa": null, "Young's_modulus_in_HSE06_in_GPa": null}, "notes_on_the_results": {"notes": ["Stiffness: a strain of about 1% moves atoms by up to 0.17 Å, too far for the stresses to be taken as linear in it, so there are no reliable elastic constants. The crystal is very soft along that motion, or unstable. Atoms of the site O2 move furthest, one of them roughly along b, under the strain ε₁ = +1%, ε₄ = +1.5% (x along a and y in the plane of a and b).", "A linear fit to the stresses all the same gives, in GPa, C₁₁ = 15.5, C₁₂ = 8.0, C₁₃ = 7.8, C₂₂ = 35.4, C₂₃ = 10.0, C₃₃ = 17.1, C₄₄ = −3.6, C₅₅ = 6.4, C₆₆ = 3.9 (atoms relaxed under strains of about 1%, x along a and y in the plane of a and b). By those the crystal would be mechanically unstable. These numbers may be far off, and don't count as results."]}, "run_times": {"this_calculation": ["r²SCAN relaxation in a fixed cell for the elastic constants, 7 runs (28 atoms, 36 k-points): from 21 s (7 steps) to 47 s (8 steps) on 16 vCPUs, summing to 4.0 min.", "HSE06 relaxation in a fixed cell for the elastic constants, 6 runs (28 atoms, 8 k-points): from 56 s to 75 s (both of those: 7 steps) on 16 vCPUs, summing to 6.6 min.", "r²SCAN single point for the elastic constants, 6 runs (28 atoms, 8 k-points): 16 to 19 s each on 4 vCPUs (Intel Xeon), summing to 1.7 min.", "r²SCAN single point for the elastic constants, 6 runs (28 atoms, 36 k-points): 8 to 21 s each on 16 vCPUs, summing to 77 s.", "Together these used 3.3 vCPU-hours."]}}